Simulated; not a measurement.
{"formula": "NaNiAlF6", "space_group": "P4_2nm", "property": "relaxed structure and formation energy", "method": {"name": "r²SCAN+U (U = 2.4 eV on Ni)", "program": "dft", "known_error": "On oxides and halides with a U in our tests, it missed measured formation enthalpies by 0.03 eV per atom and volumes by 1% on average. Its competing phases and elements may have used any of our builds. Put on one zero, their energies agreed within 0.13 meV per atom in nine of ten, but about one magnetic run in fifty ended in another state."}, "notes": ["A learned potential took the relaxation's first steps, and DFT finished it. No distortion of lower symmetry was looked for, except any that an order of spins or orbitals brings, so the crystal may be unstable against one.", "The hull is built from a list of measured and predicted phases of these elements, in the same method. Most of those were relaxed by a learned potential and then loosely by DFT, which in a few left the potential's cell as it was.", "The energies of the metals with a U, and of O₂, F₂ and Cl₂, each have a shift that is fitted to measured formation enthalpies.", "In our tests on fluorides of Cr and Co, the method favoured the metal's higher valence by about 0.2 eV per metal atom, which bears on the energy above the hull.", "A label such as F1 counts that element's sites, in the structure's order.", "The formation energy is relative to bcc Na, Ni's fitted energy, fcc Al and F₂'s fitted energy.", "Our list of phases has no other structure of this formula, so none was compared.", "Its gap is called direct or indirect in the zone of the magnetic cell, which is twice as large as the crystal's primitive cell and folds its bands.", "In our tests on five chlorides and bromides, the gap in r²SCAN with a U was up to 1.5 eV too narrow. We have tested no fluoride, whose gap may be several eV too narrow.", "r²SCAN+U can choose the wrong magnetic order, or give one to a crystal that really has none."], "caution": "Some of these results are doubtful; see the notes after them.", "structure": {"cell": {"a": 4.691, "c": 9.097}, "sites": [["Na", "2a", 0, 0, 0], ["Ni", "2a", 0, 0, 0.3283], ["Al", "2a", 0, 0, 0.6657], ["F", "4c", 0.1763, 0.1763, 0.512], ["F", "4c", 0.1972, 0.1972, 0.8046], ["F", "4c", 0.2259, 0.2259, 0.1769]], "relaxed_in": "r²SCAN+U (U = 2.4 eV on Ni)", "before_relaxation": {"source": "a calculated one from the Alexandria database", "space_group": "P4_2nm", "cell": {"a": 4.753, "c": 9.226}, "sites": [["Na", "2a", 0, 0, 0], ["Ni", "2a", 0, 0, 0.3286], ["Al", "2a", 0, 0, 0.6655], ["F", "4c", 0.1755, 0.1755, 0.512], ["F", "4c", 0.1977, 0.1977, 0.8039], ["F", "4c", 0.2264, 0.2264, 0.1781]]}}, "values": {"formation_energy_eV_per_atom": -3.161, "energy_above_hull_meV_per_atom": 27, "band_gap_eV": 5.4, "gap_is_direct": true, "least_direct_gap_eV": 5.4, "density_g_per_cm3": 3.69, "volume_Å3_per_atom": 11.12, "magnetic_order": "antiferromagnetic", "kind_of_order_is_decided_in_this_method": false, "net_moment_μB_per_formula_unit": 0.0, "dimensions_of_bonding": 3, "is_polar": true, "nearest_neighbours_Å": {"Al–F": 1.82, "Ni–F": 2.02, "Na–F": 2.15}, "neighbours": {"Na": "6 F (2 at 2.15, 2 at 2.20 and 2 at 2.21 Å) [NaF₆ octahedron, angles 73 to 101°]", "Ni": "6 F (2 at 2.02 and 4 at 2.04 Å) [NiF₆ octahedron, angles 70 to 98°]", "Al": "6 F at 1.82 Å [AlF₆ octahedron, angles 80 to 94°]", "F1": "1 Al at 1.82 Å, 1 Ni at 2.04 Å and 1 Na at 2.15 Å", "F2": "1 Al at 1.82 Å, 1 Ni at 2.02 Å and 1 Na at 2.21 Å", "F3": "1 Al at 1.82 Å, 1 Ni at 2.04 Å and 1 Na at 2.20 Å"}, "shortest_distances_of_other_pairs_Å": {"Na–Ni": 2.99, "Na–Al": 3.04, "Ni–Al": 3.07}, "lowest_mixture_of_other_formulas": [{"formula": "Na5Al3F14", "space_group": "P4/mnc", "share_of_atoms": 0.489, "formation_energy_eV_per_atom": -3.534, "structure_is_from": "the Materials Project"}, {"formula": "NiF2", "space_group": "P4_2/mnm", "share_of_atoms": 0.333, "formation_energy_eV_per_atom": -2.309, "structure_is_from": "the Materials Project"}, {"formula": "AlF3", "space_group": "R-3c", "share_of_atoms": 0.178, "formation_energy_eV_per_atom": -3.886, "structure_is_from": "the Materials Project"}], "energy_above_that_mixture_meV_per_atom": 27}, "notes_on_the_results": {"notes": ["The lowest orders that were compared lie within 1 meV per magnetic atom of each other, so in this method the crystal would order only below about 10 K, if at all, unless other pairs of spins couple more strongly.", "Through its 6 F, Na shares edges with 1 Ni and 1 Al, and corners with 4 Ni and 4 Al. Through its 6 F, Ni shares edges with 1 Na and 1 Al, and corners with 4 Na and 4 Al. Through its 6 F, Al shares edges with 1 Na and 1 Ni, and corners with 4 Na and 4 Ni.", "The magnetic order is undecided, since the lowest states are too close to rank with confidence.", "The gap depends on the order: in r²SCAN+U and on the same k-points, another state, with a net moment of 2.0 μB per formula unit, has a gap that is 0.12 eV narrower.", "Occupations of the d shells' natural orbitals, out of 1 for each spin, with U = 2.4 eV on Ni: Ni, majority 1.00 × 5 and minority 1.00 × 3, 0.09 × 2."]}, "run_times": {"relaxation_and_ground_state": ["The learned potential PET-OMat, first guess at the structure, which DFT may not use (18 atoms): 9 s on 4 vCPUs (AMD EPYC).", "r²SCAN+U single point, 8 runs: from 7 s (18 atoms, 75 k-points, light settings) to 50 s (18 atoms, 192 k-points, spin-polarised) on 4 vCPUs, summing to 3.1 min.", "r²SCAN+U single point, 5 runs (spin-polarised): from 14 s (36 atoms, 32 k-points, light settings) to 52 s (36 atoms, 96 k-points) on 16 vCPUs (Intel Xeon), summing to 2.0 min.", "r²SCAN+U relaxation (18 atoms, 75 k-points, spin-polarised, 5 steps): 11 s on 16 vCPUs (Intel Xeon).", "r²SCAN+U single point with band energies, 2 runs (36 atoms, 96 k-points, spin-polarised): 65 s (bands at 40 k-points) and 2.5 min (bands at 71 k-points) on 16 vCPUs (Intel Xeon).", "Together these used 1.8 vCPU-hours."]}}